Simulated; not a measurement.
{"formula": "C2H4F2O6Pb2S2", "space_group": "C2/c", "property": "orbital make-up of the electronic states", "method": {"name": "r²SCAN+rVV10, with Löwdin's projections of the states", "program": "our DFT code", "known_error": "In our tests on 61 crystals, our DFT code and VASP agreed within 0.05 eV on a centre and 1 point on a share nine times in ten, but another choice of orbitals often changes a share by 10 to 60% of itself, and typically moves a centre by 0.1 eV, or by 0.3 for an early metal's d and 0.7 for a metal's p."}, "notes": ["Our DFT code projects the states on free atoms' orbitals, made orthogonal by Löwdin's method, and our own script averages over energy, so counts and shares are approximate.", "A shell's centre is the mean energy of the middle 80% of its filled states, over all its element's atoms, and its marks are the means around their 10% and 90% points. Its count includes its share of the bonds, so a formally empty shell has one too.", "What a shell has below the lowest energy that is counted, as in the 2s bands of N, O and F, is left out, so its count can be short.", "Energies are from the valence-band top, and states are counted down to −12 eV, or −17 for Pb 6s. A shell may have gaps between its marks, so its centre is a mean and needn't be a level. Weight in a distant band can pull a mark far out, and the centre too.", "The shares of the highest filled and the lowest empty state are means over any states that are degenerate with them. Those within 0.3 eV can differ, since a flatter band nearby can outweigh that state.", "The rest of the states lies in shells that aren't named, such as most elements' outer s, or in no orbital, as between the atoms.", "These states are calculated without spin–orbit coupling, which would split Pb 6p.", "The remaining notes are on the crystal's structure and ground state.", "The gap in r²SCAN+rVV10 is typically 20 to 30% too narrow, by our tests.", "With spin–orbit coupling a gap in r²SCAN+rVV10 is usually too narrow, so it needn't be nearer the real one than the gap without."], "structure": {"cell": {"a": 21.542, "b": 4.591, "c": 8.784, "beta": 100.11}, "sites": [["Pb", "8f", 0.1942, 0.0184, 0.352], ["H", "8f", 0.025, 0.2532, 0.6153], ["H", "8f", 0.0288, 0.2532, 0.4139], ["C", "8f", 0.0269, 0.3902, 0.5146], ["O", "8f", 0.0969, 0.2431, 0.1904], ["O", "8f", 0.1024, 0.2481, 0.9156], ["O", "8f", 0.1506, 0.3573, 0.5823], ["S", "8f", 0.1, 0.424, 0.0543], ["F", "8f", 0.2478, 0.4606, 0.8751]], "relaxed_in": "r²SCAN+rVV10", "starting_structure": "a measured one from the Crystallography Open Database"}, "values": {"filled_shells": {"Pb 6s": {"electrons_per_atom": 1.9, "centre_eV": -4.59, "lower_mark_eV": -7.6, "upper_mark_eV": -0.4}, "Pb 6p": {"electrons_per_atom": 0.7, "centre_eV": -3.91, "lower_mark_eV": -7.1, "upper_mark_eV": -1.8}, "H 1s": {"electrons_per_atom": 0.6, "centre_eV": -4.87, "lower_mark_eV": -8.4, "upper_mark_eV": -2.4}, "C 2p": {"electrons_per_atom": 3.1, "centre_eV": -4.65, "lower_mark_eV": -7.6, "upper_mark_eV": -1.7}, "O 2p": {"electrons_per_atom": 4.8, "centre_eV": -2.91, "lower_mark_eV": -6.7, "upper_mark_eV": -0.7}, "S 3p": {"electrons_per_atom": 1.3, "centre_eV": -6.09, "lower_mark_eV": -7.1, "upper_mark_eV": -3.9}, "F 2p": {"electrons_per_atom": 5.6, "centre_eV": -3.0, "lower_mark_eV": -4.8, "upper_mark_eV": -1.4}}, "shares_within_0.3_eV_of_the_valence_band_top_percent": {"O 2p": 59, "Pb 6s": 20, "F 2p": 17, "C 2p": 1, "Pb 6p": 1, "the rest": 2}, "shares_within_0.3_eV_of_the_conduction_band_bottom_percent": {"Pb 6p": 76, "O 2p": 5, "S 3p": 3, "Pb 6s": 1, "F 2p": 1, "C 2p": 1, "the rest": 13}, "shares_of_the_highest_filled_state_percent": {"O 2p": 59, "Pb 6s": 22, "F 2p": 17, "S 3p": 1, "the rest": 2}, "shares_of_the_lowest_empty_state_percent": {"Pb 6p": 78, "O 2p": 5, "S 3p": 2, "Pb 6s": 1, "the rest": 13}}, "ground_state": {"method": "r²SCAN+rVV10", "program": "our DFT code", "energy_above_hull_meV_per_atom": 96, "magnetic_order": "none"}, "run_times": {"this_property": ["Our DFT code, r²SCAN+rVV10 single point with density of states (36 atoms, 108 k-points, 1,183-point k-mesh for the density of states): 1.9 min on 16 vCPUs (AMD EPYC)."]}}